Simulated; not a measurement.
{"formula": "HgAl2Se4", "space_group": "I-4", "property": "point defect", "of": {"defect": "Se on Al's site", "site": ["Al", "2b", 0, 0, 0.5]}, "method": {"name": "r²SCAN supercell at one k-point, searched from several starting structures in PBEsol, corrected for its size, and set against HSE06's band edges", "program": "VASP 6.6.1, with our DFT code for the band edges and the permittivity, and pydefect 0.10.1 for the correction"}, "notes": ["The remaining notes are on the crystal's structure and ground state.", "The gap in r²SCAN is typically 20 to 30% too narrow, by our tests.", "With spin–orbit coupling a gap in r²SCAN is usually too narrow, so it needn't be nearer the real one than the gap without."], "caution": "Some of these results are doubtful; see the notes after them.", "structure": {"cell": {"a": 5.811, "c": 10.819}, "sites": [["Hg", "2a", 0, 0, 0], ["Al", "2b", 0, 0, 0.5], ["Al", "2c", 0, 0.5, 0.25], ["Se", "8g", 0.2279, 0.2307, 0.6377]], "relaxed_in": "r²SCAN", "starting_structure": "a measured one from the Crystallography Open Database"}, "values": {"host_band_gap_eV": 2.41, "stable_charges": [1, 0, -1], "further_charges_may_be_stable": true, "transition_levels": [{"charges": "+1/0", "above_valence_band_eV": 1.23, "below_conduction_band_eV": 1.18}, {"charges": "0/-1", "above_valence_band_eV": 1.62, "below_conduction_band_eV": 0.79}], "formation_energy_with_fermi_level_at_valence_band_top_eV": {"+1": 0.4, "0": 1.63, "-1": 3.25, "-2": 5.84, "-3": 8.4}, "formation_energy_with_fermi_level_in_mid_gap_eV": 1.6, "growth_for_these_energies": {"favours_the_defect": "most", "chemical_potentials_from_elements_at_0_K_eV": {"Se": 0.0, "Al": -2.64}, "in_equilibrium_with": ["elemental Se", "solid HgSe from the Materials Project"]}, "opposite_growth": {"chemical_potentials_from_elements_at_0_K_eV": {"Se": -0.77, "Al": -1.36}, "in_equilibrium_with": ["elemental Hg", "solid Al₂Se₃ from the Materials Project"], "adds_to_formation_energy_eV": 2.05}, "unpaired_electrons": {"+1": 0, "0": 1, "-1": 0}, "capture_of_a_carrier": {"charge_before": 0, "captures": "hole", "zero_phonon_line_eV": 1.23, "relaxation_energy_eV": 0.61, "mean_phonon_energy_meV": 14, "huang_rhys_factor": 43.4, "classical_barrier_to_nonradiative_capture_eV": 0.16, "emission_peak_if_radiative_eV": 0.62, "emission_width_at_300_K_eV": 0.42}}, "ground_state": {"method": "r²SCAN", "program": "our DFT code", "energy_above_hull_meV_per_atom": 0, "magnetic_order": "none"}, "notes_on_the_results": {"notes": ["Charges from +3 to −3 were calculated, in a supercell of 56 atoms whose images lie 11.6 Å apart. There, at one mean-value k-point, away from Γ, VASP relaxed 31 defect structures with PBEsol, and then, with r²SCAN, the best at each charge that the defect held. A relaxation stops, often at its first step in the second functional, once it is predicted to gain under 4 meV more in the first or 8 meV in the second, and that gain is counted. One that runs out of steps may have up to 50 meV left. The size correction (after Kumagai and Oba) uses a static permittivity of 10.0 to 11.5 by axis. Of two sites it is on the one that is lowest at a charge of +3, by 0.75 eV in PBEsol. Its other charges were started only there, and on another site its levels may differ.", "Aligned by the mean electrostatic potential, HSE06's valence-band top lies 0.31 eV below r²SCAN's, and its conduction-band bottom 0.17 eV above r²SCAN's, whose gap is 1.93 eV with the supercell's settings. These values leave out spin–orbit coupling, which narrows the ground state's gap by 0.12 eV. Unless it is said below, a deep level stays put while those edges move, so its depth changes by that edge's shift.", "At a charge of +3, it has 3 Se at 2.38 to 2.43 Å, where Al had 4 Se at 2.40 Å (of which 1 Se is now 3.32 Å away), and one Se atom has moved 1.0 Å away from the defect's site, and two Se have formed a bond of 2.43 Å. At a charge of +1, it has 4 Se at 2.52 to 2.64 Å, where Al had 4 Se at 2.40 Å. At a charge of 0, with one unpaired electron and 84% of the atoms' spin on two Se, it has 4 Se at 2.52 to 3.03 Å, where Al had 4 Se at 2.40 Å, and lies 0.6 Å off the site. At a charge of −1, it has 3 Se at 2.51 to 2.66 Å, where Al had 4 Se at 2.40 Å (of which 1 Se is now 3.38 Å away), and lies 0.9 Å off the site.", "At a charge of −3 it or the atoms near it can rearrange, but the best such structure that was found misses being stable by 0.33 eV where it comes nearest: it has 1 Al at 2.37 Å and 2 Se at 2.45 to 2.85 Å, where Al had 4 Se at 2.40 Å (of which 2 Se are now 3.23 to 3.49 Å away), and lies 1.5 Å off the site, and one Se atom has moved 0.9 Å away from the defect's site.", "At a charge of 0 the defect can capture a hole from the valence-band top, which frees 1.23 eV. The atoms then move, by 7.4 amu^½ Å in mass-weighted distance, and give 0.61 eV to phonons, so the emission peaks at 0.62 eV. Of that relaxation, 0.07 eV is the correction for the cell's size, mostly for the ions' polarisation beyond it. The motion and its forces are only those within the cell. By the forces that set off that motion, the phonons' mean energy is 14 meV, and so the Huang–Rhys factor is 43. That makes the band 0.22 eV wide at half its height in the cold, and 0.42 eV at 300 K. The two states' parabolas cross 0.16 eV up, which is the classical barrier to capture without light. Any error in HSE06's gap passes into these energies. Stiff modes rule the phonons' mean energy, so the Huang–Rhys factor is a lower bound. The hole is taken from its band's edge, though by this method it first traps itself in this crystal, by 0.24 eV, which would lower the zero-phonon line by as much. In our tests in GaN, this method's emission peaks were 0.15 to 0.9 eV too low.", "At a charge of +3, but for the move of the valence-band top to HSE06's, holes are bound hardly more deeply than in the perfect crystal, if at all, and may lie on the host. So that charge isn't counted. Whether a charge more positive than +1 is stable isn't known, since that turns on an energy that this method can't give.", "These numbers aren't settled, and are only for information. With the Fermi level at the valence-band top, the formation energy came out at −0.44 eV at a charge of +3 and 0.10 eV at +2. Counted from the valence-band top, the runs put the level (+3/+1) at 0.42 eV.", "Only the nearest neighbours are listed, so longer bonds may be left out. HSE06 often makes so wide a gap too narrow, by a few tenths of an eV or, in the widest, by over 2 eV, so levels may lie further from one edge or both than is given, and one just inside the true gap may be missed. The edges' error also passes into the formation energies of charged states, and of those with a shallow or localised carrier.", "The remaining notes are on the crystal's structure and ground state.", "Learned potentials relaxed some other structures of this formula and put them higher, and DFT didn't calculate them, so one may still be lower."], "on_the_method": {"known_error": "This sort of defect wasn't checked systematically, but donors' levels deeper than 0.1 eV were 0.4 eV from measured ones on average, and anion vacancies' 0.6 eV; formation energies were 0.5 eV off for Schottky and Frenkel pairs, nearly all in halides, and a like calculation of neutral oxygen vacancies was 0.8 eV off."}}, "run_times": {"this_property": ["Our DFT code, r²SCAN single point (7 atoms, 4×4×4 k-mesh): 8 s on 4 vCPUs (Intel Xeon).", "Our DFT code, HSE06 single point with band energies (7 atoms, 4×4×4 k-mesh, bands at 1 k-point): 36 s on 16 vCPUs (Intel Xeon).", "Our DFT code, r²SCAN single point with band energies (7 atoms, 5×5×5 k-mesh, bands at 4 k-points): 9 s on 4 vCPUs (Intel Xeon).", "Our DFT code, r²SCAN DFPT Γ-point phonons, permittivity and Born charges with their ground state (7 atoms, 75 k-points, 7×7×7 k-mesh for the density and further k-points of its own for the field's response): 49 s on 16 vCPUs (AMD EPYC).", "pydefect, finite-size charge corrections, 36 runs: 2 to 3 s each on 4 vCPUs (AMD EPYC), summing to 90 s.", "Its runs, timed or not, include those on the perfect crystal, and any on an element, but not those behind its hull of competing phases."]}}